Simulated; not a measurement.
{"formula": "AgZnRhF6", "space_group": "P-31c", "property": "elastic stiffness", "method": {"name": "r²SCAN, from the stresses under strains of about 1% with the atoms relaxed, at 0 K", "program": "dft", "known_error": "In our tests of r²SCAN on semiconductors and insulators without moments, the bulk modulus was typically 6% from the measured one (167 crystals), and the shear modulus 4%, mostly too high (57)."}, "notes": ["The constants are the independent ones, in Voigt's notation, with x along a and y in the plane of a and b.", "The first three moduli are a polycrystal's, as Hill's means of Reuss's and Voigt's bounds, and they give the sound speeds and the Debye temperature. The hydrostatic bulk modulus is a single crystal's, in the limit of zero pressure. The minimum conductivity is Cahill's estimate of what vibrations alone would carry in the same solid fully disordered, at high temperature, and isn't the crystal's.", "An elastically stable crystal can still have unstable vibrations.", "The remaining notes are on the crystal's structure and ground state.", "r²SCAN puts Cu's and Ag's filled d levels too high, so such a compound's gap is typically 1 to 2 eV too narrow, and can close."], "values": {"bulk_modulus_GPa": 56.5, "shear_modulus_GPa": 16.2, "young_modulus_GPa": 44.3, "poisson_ratio": 0.37, "elastically_stable": true, "elastic_constants_GPa": {"C11": 102, "C12": 63.6, "C13": 45.4, "C33": 51.0, "C44": 16.6, "C15": 5.3}, "density_g_per_cm3": 5.13, "hydrostatic_bulk_modulus_GPa": 50.2, "bulk_modulus_bounds_GPa": [50.2, 62.7], "shear_modulus_bounds_GPa": [15.1, 17.3], "universal_anisotropy_index": 0.98, "bulk_over_shear_modulus": 3.49, "young_moduli_along_x_y_z_GPa": [50.0, 50.0, 26.2], "linear_compressibilities_along_x_y_z_per_TPa": [1.29, 1.29, 17.3], "longitudinal_sound_speed_km_per_s": 3.9, "transverse_sound_speed_km_per_s": 1.78, "mean_sound_speed_km_per_s": 2.0, "debye_temperature_K": 247, "minimum_lattice_thermal_conductivity_W_per_m_K": 0.71}, "structure": {"cell": {"a": 5.325, "c": 10.291}, "sites": [["Ag", "2b", 0, 0, 0], ["Zn", "2c", "1/3", "2/3", 0.25], ["Rh", "2d", "2/3", "1/3", 0.25], ["F", "12i", 0.0075, 0.363, 0.6463]], "relaxed_in": "r²SCAN", "starting_structure": "a calculated one from the Alexandria database"}, "ground_state": {"method": "r²SCAN", "program": "dft", "energy_above_hull_meV_per_atom": 19, "magnetic_order": "none"}, "run_times": {"this_property": ["r²SCAN relaxation in a fixed cell for the elastic constants, 5 runs (18 atoms, 75 k-points): from 9 s (2 steps) to 14 s (4 steps) on 16 vCPUs (AMD EPYC), summing to 61 s."]}}